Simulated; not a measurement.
{"formula": "K2CeI4Br2", "space_group": "C2/m", "property": "electric field gradients and quadrupole couplings", "method": {"name": "r²SCAN+rVV10", "program": "dft", "known_error": "In our tests on 74 crystals, 83 quadrupole couplings of various elements lay typically 10% from the measured ones, and within 25% four times in five, though small ones can be far off."}, "notes": ["The gradients are for atoms at rest. Vzz is the tensor's principal value of largest size. A coupling is the size of eQVzz/h, for the isotope's tabulated quadrupole moment Q (Stone, IAEA, INDC(NDS)-0833, 2021).", "Spin–orbit coupling is left out, which can move the gradients at and beside Ce and I. In our tests it moved some heavy elements' by next to nothing, and Bi's in Bi₂Se₃ by over half.", "The remaining notes are on the crystal's structure and ground state.", "r²SCAN leaves the 4f electron of trivalent Ce at the Fermi level, which can make an insulator a metal. A partly filled 4f shell has several states in r²SCAN, and a calculation can end in one that is up to 0.1 eV per atom above the lowest."], "caution": "The crystal's structure or ground state is in some doubt; see the notes after the results.", "values": {"sites": {"K": {"Vzz_1e21_V_per_m2": -1.04, "asymmetry": 0.14, "isotope": "39K", "quadrupole_coupling_size_MHz": 1.52, "highest_NQR_line_MHz": 0.762}, "Ce": {"Vzz_1e21_V_per_m2": -6.03, "asymmetry": 0.39}, "I": {"Vzz_1e21_V_per_m2": 8.62, "asymmetry": 0.72, "isotope": "127I", "quadrupole_coupling_size_MHz": 143, "highest_NQR_line_MHz": 39.7}, "Br": {"Vzz_1e21_V_per_m2": 4.94, "asymmetry": 0.24, "Vzz_axis": "towards a neighbouring Ce", "isotope": "79Br", "quadrupole_coupling_size_MHz": 36.8, "highest_NQR_line_MHz": 18.6}}}, "structure": {"cell": {"a": 13.478, "b": 8.19, "c": 8.204, "beta": 127.03}, "sites": [["K", "4i", 0.2457, 0, 0.7585], ["Ce", "2a", 0, 0, 0], ["I", "8j", 0.0482, 0.2569, 0.3029], ["Br", "4i", 0.249, 0, 0.1613]], "relaxed_in": "r²SCAN+rVV10", "starting_structure": "a calculated one from the Alexandria database"}, "ground_state": {"method": "r²SCAN+rVV10", "program": "dft", "energy_above_hull_meV_per_atom": 60, "magnetic_order": "none"}, "notes_on_the_results": {"notes": ["By Löwdin's projections, Br's p orbital along the axis of Vzz holds 1.73 electrons, and the two across it 1.85 each on average. These counts move charge from anions to cations, so they compare only between sites with like neighbours, and to about 0.03 electron. In our tests an imbalance of under 0.2 electron followed the gradient poorly.", "The remaining notes are on the crystal's structure and ground state.", "At its size, the gap in r²SCAN+rVV10 is typically 20 to 40% too narrow, by our tests, and can be under half the real one.", "Its Ce comes out tetravalent, with no moment, which is doubtful in a compound without N, O, F or Cl: in our tests Ce was trivalent in all 30 such compounds that had a gap and a measured structure, though most of their formulas ask for that. So the real crystal, if it exists, may have moments on Ce, and then a narrower gap or none, whatever the method's usual error."]}, "run_times": {"this_property": ["r²SCAN+rVV10 single point with electric field gradients (9 atoms, 5×5×5 k-mesh): 22 s on 16 vCPUs (Intel Xeon).", "r²SCAN+rVV10 single point (9 atoms, 5×5×5 k-mesh): 26 s on 16 vCPUs (AMD EPYC).", "Together these used 13 vCPU-minutes."]}}